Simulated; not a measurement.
{"formula": "U2N2Te", "space_group": "I4/mmm", "property": "Bader charges", "method": {"name": "r²SCAN, with Bader's analysis of the density", "program": "our DFT code", "known_error": "In our tests on over 100 crystals, our DFT code's and VASP's mean charges of an element differed by 0.01 e in the median, and by about 0.3 e at most, in perchlorates, where our DFT code's match a calculation with all the electrons."}, "notes": ["A Bader charge is not an oxidation state: in a salt it's usually smaller, and in an alloy it also counts how the atoms share the space.", "Our own script averages the atoms' charges, and gives any maximum of the density on a bond between two like atoms of a non-metal or metalloid to those atoms.", "Electrons between the atoms, as in an electride, count as an atom's unless the density has a maximum there.", "The remaining notes are on the crystal's structure and ground state.", "A partly filled 5f shell has several states in r²SCAN, and a calculation can end in one that is up to 0.1 eV per atom above the lowest, with another gap and another ranking of the magnetic orders. In our tests, r²SCAN's volumes for metals with moments on uranium ran from 4% too small to 7% too large. In our tests against measurement, r²SCAN bound U₂N₃ too strongly, by 0.12 to 0.15 eV per atom, though it had UN's formation energy right.", "Spin–orbit coupling, which is left out, splits the 5f bands of uranium, and DFT can miss strong correlation in them, so the real states at the Fermi level may be quite different.", "r²SCAN can give a metal moments that are too large, or that the real one lacks, and can choose the wrong order."], "caution": "The crystal's structure or ground state is in some doubt; see the notes after the results.", "values": {"mean_charges_e": {"U": 2.1, "N": -1.54, "Te": -1.12}, "mean_basin_volumes_Å3": {"U": 19.1, "N": 12.2, "Te": 35.3}}, "structure": {"cell": {"a": 3.917, "c": 12.753}, "sites": [["U", "4e", 0, 0, 0.3394], ["N", "4d", 0, 0.5, 0.25], ["Te", "2a", 0, 0, 0]], "relaxed_in": "r²SCAN", "starting_structure": "a measured one from the Crystallography Open Database"}, "ground_state": {"method": "r²SCAN", "program": "our DFT code", "energy_above_hull_meV_per_atom": null, "magnetic_order": "ferromagnetic"}, "notes_on_the_results": {"notes": ["The remaining notes are on the crystal's structure and ground state.", "The ground state's moments on uranium are the spins alone, without the orbital moments that spin–orbit coupling brings. The real moments on uranium, and their order, may be quite different, and in many such metals they vanish.", "An order of the f orbitals strains the crystal by up to 0.6% and shifts atoms by up to 0.01 Å, which is averaged out in the structure that is given.", "The f electrons can settle in several states here, and a plain start needn't reach the lowest. So after a first relaxation and search of the magnetic orders, our DFT code searched for it, on coarse settings and with no symmetry imposed. The r²SCAN structure and order were then found again, starting from that search's orbitals, which may have less symmetry than the structure that is given. A lower state may still exist, as in a larger cell. The crystal isn't compared with competing phases, since their orbitals weren't searched in that way. The ground state wasn't run with spin–orbit coupling, since such a run can't be started from chosen orbitals here."]}, "run_times": {"this_property": ["Our DFT code, r²SCAN single point with Bader charges (5 atoms, 972 k-points, spin-polarised): 5.5 min on 4 vCPUs (Intel Xeon)."]}}